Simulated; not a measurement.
{"formula": "NbO2", "space_group": "I4_1/a", "property": "pair of antisites", "of": {"defect": "Nb and O on each other's sites", "ends_as": "another defect, in which an exchanged atom lies far from the site that it was given", "charge": 0}, "method": {"name": "r²SCAN supercell, relaxed in a fixed cell", "program": "dft", "known_error": "It wasn't checked against measurement; in our tests larger cells changed it by up to 0.52 eV, and may change it by more where the two atoms aren't neighbours or leave their sites."}, "notes": ["Two nearby atoms of unlike elements, from among Nb and O, were exchanged in a supercell of 96 atoms that repeats every 11.4 Å, and all atoms were relaxed in the fixed cell.", "Only the neutral defect was calculated, though in a crystal with a gap a charged one may cost less.", "An element's sites are numbered in the order in which the structure lists them.", "The remaining notes are on the crystal's structure and ground state.", "A crystal with this formula and space group has been made, but this one began from another, predicted structure, and needn't have the same arrangement of atoms."], "values": {"energy_to_exchange_two_nearby_atoms_eV": 9.54}, "structure": {"origin_choice": 2, "cell": {"a": 9.688, "c": 5.991}, "sites": [["Nb", "16f", 0.0115, 0.0078, 0.2767], ["O", "16f", 0.1027, 0.4012, 0.0078], ["O", "16f", 0.1094, 0.3851, 0.4868]], "relaxed_in": "r²SCAN", "starting_structure": "a calculated one from the Open Quantum Materials Database"}, "ground_state": {"method": "r²SCAN", "program": "dft", "energy_above_hull_meV_per_atom": 0, "magnetic_order": "none"}, "notes_on_the_results": {"notes": ["The cheapest pair that stays exchanged is Nb–O2 (3.71 Å), whose exchange takes 9.54 eV.", "The exchanged Nb ends 1.3 Å from the site that it was given, so the energy is that of what the swap turns into, and not of a plain pair of antisites. The distances that shorten by 0.4 Å or more, to under 3.6 Å, are 1 Nb–O from 2.69 to 1.69 Å, 2 Nb–Nb from 3.57 to 2.92 Å, 1 Nb–O from 2.87 to 2.03 Å, 1 Nb–Nb from 3.73 to 2.93 Å, 1 Nb–O from 3.40 to 2.11 Å, 2 Nb–O from 2.92 to 2.16 Å and 21 more, which may include new bonds. In all, 3 O and 2 Nb move by 0.7 to 1.3 Å.", "The crystal's gap in r²SCAN is 0.51 eV, and the swap leaves 2.0 electrons in it, about 0.2 eV above the valence band.", "One O lies 6.5 Å away, about as far as the supercell reaches, yet its bond to one Nb, which is 5.6 Å from the defect, goes from 2.18 to 1.96 Å. So the distortion may be that of the defect and its copies together, and a lone one's may differ. A learned potential (PET-OMat) gave DFT its first guesses, and looked for other minima only for other pairs. Also relaxed: Nb–O1 (3.75 Å), 0.13 eV higher; Nb–O2 (3.54 Å), 1.76 eV higher. Nb–O1 (2.14 Å), Nb–O2 (2.01 Å), Nb–O1 (1.92 Å), Nb–O2 (2.08 Å), Nb–O1 (2.18 Å), Nb–O2 (2.04 Å), Nb–O2 (3.40 Å), Nb–O1 (3.61 Å), Nb–O1 (3.80 Å), Nb–O1 (3.70 Å), Nb–O2 (3.76 Å) and Nb–O1 (4.05 Å) don't count, since on relaxing one of the two atoms goes back to its own site, or to another site of its element, or a like atom takes the site that it left. But the exchange of Nb–O2 (2.01 Å) then leaves another defect, with an atom of Nb 1.7 Å from the nearest Nb site. That takes only about 3.3 eV, on the relaxation's k-points and with no further check, so the crystal may disorder more easily than its swap suggests. The relaxation kept any symmetry that the pair has, which may be all that stops its atoms from going back.", "The remaining notes are on the crystal's structure and ground state.", "At its size, the gap in r²SCAN is typically 20 to 40% too narrow, by our tests, and can be under half the real one."]}, "run_times": {"this_property": ["The learned potential PET-OMat, relaxations of a supercell with an antisite pair, 2 runs (96 atoms): 61 s (6 defect positions) and 3.2 min (9 defect positions) on 16 vCPUs.", "r²SCAN relaxation in a fixed cell, 21 runs (96 atoms, 2×2×2 k-mesh): from 64 s (10 steps) to 6.2 min (48 steps) on 16 vCPUs (AMD EPYC), summing to 56 min.", "r²SCAN single point, 32 runs: from 23 s (24 atoms, 128 k-points) to 1.8 min (96 atoms, 2×2×2 k-mesh, spin-polarised) on 16 vCPUs (AMD EPYC), summing to 36 min.", "r²SCAN single point (24 atoms, 32 k-points): 9 s on 4 vCPUs (AMD EPYC).", "Together these used 26 vCPU-hours.", "Its runs, timed or not, include those on the perfect crystal."]}}